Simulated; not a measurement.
{"material": "amorphous SiO₂/largely crystalline HfO₂ with an oxide layer of 50% Dy and 50% Zr, at 3.6×10¹⁴ cations/cm²", "family": "thinner and thicker dipole layers between amorphous silica and largely crystalline hafnia", "design": {"dopant": "Dy", "codopant": "Zr", "share": 50, "cations": 4}, "added_cations_1e14_per_cm2": {"Dy": 1.81, "Zr": 1.81}, "method": "Learned potentials made this structure. NEP89 quenched the two films, and PET-MAD relaxed them, and then, with every mass set to 25 u, melted the middle of the stack at 5000 K, held it at 3200 K for 4.5 ps, cooled it to 1400 K in 9 ps and then to 100 K, and relaxed it. r²SCAN in our DFT code at 500 eV (PAW, Γ point, dipole correction) then relaxed it for up to 12 steps, towards 0.12 eV/Å. Atoms tagged 0 stayed where the potentials put them, and those tagged 2 moved as one body. The undoped stacks' and crystalline oxides' values were calculated beforehand in our DFT code, with the same PAW files. A threshold shift is the vacuum step of a blank, which is the same stack with a layer of HfO₂, less this stack's. The learned potential is poor for open 4f shells, so it melted Y in place of Dy, and only the DFT relaxation tells the two apart. There Dy is trivalent, with its 4f electrons held in the core, so their levels are left out of the gap. The blank's layer has as many cations as this one. What HSE06 adds to the blank is taken from a blank with eight. No cell was tested for whether bonds still join the silica to the hafnia.", "check_against_measurements": "At this dose the method failed its check. With La, Al and Y, mean shifts from the blank were 0.165 V off, where predicting no shift gives 0.166, though the three came out in the measured order. From the stack with no layer, which wasn't the check's zero, they were 0.05 V off. The measured values were interpolated or scaled from other doses, and the other elements and quantities are unchecked at this one. Measured with Dy alone, in other stacks: about −0.25 V from a 1 nm cap, of which an unknown share reached the interface (Van Elshocht et al., Journal of Vacuum Science and Technology B 27, 209, 2009). No measured shift was compared for Zr.", "limits": "There is no silicon channel, gate metal or fixed charge, and the layer was put at the interface by hand. The potentials have no explicit long-range electrostatics. PET-MAD's energies favour large dipoles more than r²SCAN's do, so it probably exaggerates differences between layers. The slab's free faces can set its gap. The melt's height is fixed by an assumed volume for each oxide, which the added thickness mostly repeats.", "note": "This is one small glass. Its step scatters from glass to glass by 0.6 to 1.2 V, depending on the layer, so only the mean of many is a prediction. A state's shares are as our DFT code divides it among the atoms, and another division would give other shares.", "caution": "Some of these results are doubtful; see the notes after them.", "zero_of_the_shifts": "The blank only adds HfO₂ to HfO₂, which should shift nothing, yet its vacuum step lies 0.21 ± 0.05 V from that of the stack with no layer, for an unknown cause. So the zero of these shifts is unsure by about that much, and those from the blank were mostly more negative than the measured ones. This layer's mean shift is negative from the blank and positive from the stack with no layer, so the calculation doesn't show which way it moves a threshold.", "threshold_shift_of_all_cells_V": {"mean": -0.064, "standard_error": 0.065, "cells": 128, "mean_from_the_stack_with_no_layer": 0.15}, "r2SCAN": {"vacuum_step_hafnia_less_silica_eV": 0.14, "slab_gap_eV": 3.868, "highest_filled_state_shares": {"O": 0.95, "Si": 0.0, "Hf": 0.05, "Dy": 0.0, "Zr": 0.0}, "lowest_empty_state_shares": {"O": 0.64, "Si": 0.23, "Hf": 0.08, "Dy": 0.01, "Zr": 0.04}, "threshold_shift_V": -2.132, "largest_force_left_eV_per_angstrom": 0.442, "dopants": {"Dy": {"effective_coordination_number": 5.34, "oxygen_bond_angstrom": 2.258, "share_of_its_oxygens_on_Si": 0.3, "share_of_its_oxygens_on_Hf": 0.8}, "Zr": {"effective_coordination_number": 5.35, "oxygen_bond_angstrom": 2.076, "share_of_its_oxygens_on_Si": 0.18, "share_of_its_oxygens_on_Hf": 0.73}}, "Si_O_Si_bridges": 43, "oxygens_on_one_Si": 10, "O_O_bonds": 0}, "structure_from_the_learned_potentials": {"cell_angstrom": [10.5, 10.5, 28.0], "elements": "O O O Si O Si O Si O O O Si Si O Si O Si O O Si O O O Si Si O O O Si Si O Si O Si O Si O Si O Si O O Si O Si O O O O Si O O O O O O O O O O Si O Si O Si O O O O O Si O Hf Hf O Hf O O O O O O Hf O Hf Hf O Hf O Hf O O O O O Hf Hf Hf O O Hf O Hf O O O O Hf Hf O O O Hf O O O Hf O O Hf O O O Hf O O O O O O Hf O Hf O O O Hf O O Hf O O Hf O O O O O Dy Zr Zr O Dy O O", "tags": "11101001101000111110100100000011100101010110010010110101001111001000111022211212212212111122111211121212112121212212112221222121211121221212122111111111111", "positions_angstrom": [[2.537, 5.818, 10.096], [3.296, 1.425, 11.72], [4.62, 0.21, 9.899], [3.048, 6.274, 8.569], [5.706, 5.78, 9.885], [3.704, 4.766, 6.104], [3.866, 1.414, 7.614], [3.434, 10.476, 10.966], [6.184, 8.216, 12.979], [5.513, 8.206, 5.489], [6.617, 4.862, 12.203], [8.765, 9.824, 6.422], [5.03, 0.634, 8.431], [2.208, 0.648, 5.665], [10.115, 1.24, 15.163], [5.352, 0.428, 14.643], [5.651, 7.227, 9.133], [8.471, 8.326, 11.628], [8.39, 1.516, 9.957], [8.962, 6.721, 6.613], [4.176, 5.877, 12.084], [8.94, 5.704, 7.893], [10.147, 10.12, 5.577], [2.597, 5.56, 11.715], [7.987, 1.631, 8.408], [7.657, 6.452, 5.642], [0.04, 3.918, 9.05], [5.44, 9.821, 7.539], [5.764, 9.775, 5.932], [8.961, 4.293, 8.689], [0.106, 2.618, 14.42], [6.914, 8.778, 11.622], [0.422, 1.304, 9.131], [3.611, 1.467, 6.014], [2.461, 5.691, 5.501], [5.305, 5.037, 11.239], [8.666, 0.412, 7.611], [8.073, 1.03, 11.45], [1.766, 6.825, 7.748], [0.827, 10.242, 9.198], [6.324, 6.992, 7.686], [8.175, 4.304, 10.14], [3.307, 2.87, 11.043], [6.371, 1.542, 8.481], [6.106, 6.777, 6.081], [9.389, 0.257, 11.963], [8.414, 3.063, 7.759], [5.112, 5.533, 5.678], [3.76, 9.417, 12.096], [1.471, 6.856, 6.139], [6.263, 8.277, 10.201], [10.19, 9.336, 9.905], [4.819, 0.511, 5.337], [0.008, 10.43, 14.35], [8.879, 8.308, 7.018], [4.762, 3.548, 10.839], [3.632, 4.993, 7.724], [3.628, 3.132, 5.691], [0.525, 8.651, 12.356], [0.298, 2.759, 11.363], [9.823, 9.235, 11.494], [4.96, 4.053, 14.729], [1.202, 9.896, 6.084], [1.726, 8.403, 5.604], [7.985, 4.043, 11.738], [1.096, 9.805, 7.688], [4.09, 7.516, 8.767], [7.354, 10.024, 5.605], [9.168, 4.635, 12.629], [2.392, 2.884, 9.715], [0.768, 2.709, 9.809], [10.402, 6.494, 5.871], [4.188, 9.443, 22.229], [9.444, 9.438, 22.241], [5.334, 0.69, 22.663], [0.645, 9.47, 17.831], [8.503, 1.242, 15.533], [0.408, 2.438, 20.844], [2.108, 2.82, 16.669], [5.66, 5.942, 20.844], [5.33, 4.193, 22.658], [6.027, 7.852, 19.067], [4.184, 5.939, 22.228], [8.19, 2.438, 20.658], [3.098, 7.585, 16.4], [1.525, 0.69, 21.126], [1.322, 5.817, 12.646], [4.61, 9.181, 13.891], [4.344, 4.16, 18.186], [0.936, 2.378, 18.164], [0.411, 9.44, 20.846], [8.185, 5.942, 20.657], [1.293, 0.598, 18.985], [6.708, 4.244, 18.971], [3.717, 7.26, 18.388], [1.52, 7.689, 21.122], [0.452, 3.892, 12.935], [3.97, 0.295, 16.283], [0.246, 0.956, 16.673], [2.894, 0.695, 22.602], [8.452, 1.018, 17.665], [0.087, 7.684, 22.656], [0.892, 5.899, 18.227], [5.33, 7.69, 22.659], [4.584, 6.08, 16.318], [4.568, 0.476, 18.35], [8.148, 0.69, 22.619], [5.444, 6.018, 18.366], [4.185, 2.439, 22.231], [6.956, 0.909, 19.013], [2.933, 5.936, 20.639], [4.784, 8.869, 16.021], [1.521, 4.188, 21.124], [2.939, 9.451, 20.641], [6.994, 2.5, 17.108], [5.665, 9.443, 20.849], [5.517, 2.362, 18.471], [1.036, 8.32, 16.068], [2.89, 4.191, 22.597], [9.442, 2.436, 22.241], [0.405, 5.937, 20.841], [3.13, 7.763, 14.325], [8.145, 7.691, 22.614], [6.776, 4.191, 21.14], [0.087, 4.187, 22.658], [9.447, 2.743, 18.036], [2.938, 2.438, 20.64], [4.649, 2.204, 16.514], [2.891, 7.692, 22.592], [9.211, 9.714, 17.885], [4.365, 9.074, 19.025], [1.372, 4.162, 19.021], [9.439, 5.936, 22.24], [2.803, 10.338, 14.687], [8.144, 4.189, 22.614], [8.194, 9.448, 20.658], [8.094, 4.376, 17.326], [0.091, 0.687, 22.661], [9.706, 5.49, 17.482], [6.78, 0.691, 21.143], [1.023, 7.788, 18.913], [5.664, 2.44, 20.85], [6.775, 7.691, 21.141], [2.823, 9.441, 17.471], [6.866, 10.44, 11.63], [2.561, 3.894, 12.085], [2.135, 10.087, 10.123], [7.699, 2.456, 12.214], [6.446, 2.353, 14.97], [3.596, 4.12, 16.33], [1.342, 9.011, 14.153], [6.948, 6.029, 17.049], [6.253, 5.771, 14.897], [7.695, 4.246, 15.325], [2.084, 5.718, 16.64]]}, "structure_after_r2SCAN": {"cell_angstrom": [10.5, 10.5, 28.0], "elements": "O O O Si O Si O Si O O O Si Si O Si O Si O O Si O O O Si Si O O O Si Si O Si O Si O Si O Si O Si O O Si O Si O O O O Si O O O O O O O O O O Si O Si O Si O O O O O Si O Hf Hf O Hf O O O O O O Hf O Hf Hf O Hf O Hf O O O O O Hf Hf Hf O O Hf O Hf O O O O Hf Hf O O O Hf O O O Hf O O Hf O O O Hf O O O O O O Hf O Hf O O O Hf O O Hf O O Hf O O O O O Dy Zr Zr O Dy O O", "tags": "11101001101000111110100100000011100101010110010010110101001111001000111022211212212212111122111211121212112121212212112221222121211121221212122111111111111", "positions_angstrom": [[2.575, 5.852, 10.088], [3.372, 1.515, 11.695], [4.649, 0.205, 9.902], [3.048, 6.274, 8.569], [5.772, 5.802, 9.841], [3.704, 4.766, 6.104], [3.866, 1.414, 7.614], [3.466, 10.541, 10.99], [6.322, 8.256, 12.943], [5.513, 8.206, 5.489], [6.729, 4.936, 12.155], [8.765, 9.824, 6.422], [5.03, 0.634, 8.431], [2.208, 0.648, 5.665], [10.567, 1.477, 14.811], [5.633, 0.845, 14.478], [5.658, 7.251, 9.126], [8.538, 8.354, 11.551], [8.423, 1.527, 9.949], [8.962, 6.721, 6.613], [4.318, 5.994, 12.019], [8.94, 5.704, 7.893], [10.147, 10.12, 5.577], [2.751, 5.687, 11.7], [7.987, 1.631, 8.408], [7.657, 6.452, 5.642], [0.04, 3.918, 9.05], [5.44, 9.821, 7.539], [5.764, 9.775, 5.932], [8.961, 4.293, 8.689], [0.451, 3.007, 14.367], [6.989, 8.81, 11.562], [0.485, 1.36, 9.093], [3.611, 1.467, 6.014], [2.461, 5.691, 5.501], [5.406, 5.083, 11.212], [8.666, 0.412, 7.611], [8.118, 1.065, 11.45], [1.766, 6.825, 7.748], [0.869, 10.296, 9.194], [6.324, 6.992, 7.686], [8.118, 4.287, 10.072], [3.371, 2.955, 11.021], [6.371, 1.542, 8.481], [6.106, 6.777, 6.081], [9.404, 0.277, 11.981], [8.414, 3.063, 7.759], [5.112, 5.533, 5.678], [3.746, 9.506, 12.155], [1.471, 6.856, 6.139], [6.3, 8.317, 10.159], [10.226, 9.41, 9.897], [4.819, 0.511, 5.337], [0.652, 10.876, 13.857], [8.879, 8.308, 7.018], [4.848, 3.598, 10.84], [3.632, 4.993, 7.724], [3.628, 3.132, 5.691], [0.587, 8.698, 12.342], [0.423, 2.814, 11.369], [9.885, 9.275, 11.49], [5.235, 4.44, 14.448], [1.202, 9.896, 6.084], [1.726, 8.403, 5.604], [8.075, 4.113, 11.673], [1.096, 9.805, 7.688], [4.09, 7.516, 8.767], [7.354, 10.024, 5.605], [9.314, 4.806, 12.368], [2.455, 2.962, 9.694], [0.833, 2.748, 9.809], [10.402, 6.494, 5.871], [4.922, 9.756, 21.764], [10.178, 9.751, 21.776], [6.068, 1.003, 22.198], [1.098, 9.784, 17.581], [8.947, 1.399, 15.087], [1.142, 2.751, 20.38], [2.788, 2.743, 16.345], [6.394, 6.255, 20.379], [6.064, 4.506, 22.193], [6.786, 8.18, 18.586], [4.918, 6.253, 21.763], [8.924, 2.752, 20.193], [3.443, 7.933, 16.32], [2.26, 1.003, 20.662], [1.522, 6.023, 12.648], [4.948, 9.535, 13.943], [4.898, 4.53, 17.932], [1.385, 2.666, 17.771], [1.145, 9.753, 20.381], [8.92, 6.255, 20.192], [1.774, 0.959, 18.602], [7.344, 4.569, 18.529], [4.368, 7.701, 18.167], [2.254, 8.002, 20.658], [0.594, 4.144, 12.811], [4.124, 0.971, 16.089], [0.665, 1.175, 16.326], [3.628, 1.008, 22.137], [8.952, 1.285, 17.2], [0.822, 7.998, 22.191], [1.207, 6.159, 17.969], [6.064, 8.004, 22.195], [4.985, 6.439, 16.09], [4.971, 0.993, 18.031], [8.882, 1.004, 22.155], [6.017, 6.379, 18.029], [4.919, 2.753, 21.766], [7.464, 1.15, 18.563], [3.667, 6.25, 20.174], [5.215, 9.276, 15.994], [2.256, 4.501, 20.659], [3.673, 9.764, 20.176], [7.54, 2.791, 16.689], [6.4, 9.756, 20.384], [6.089, 2.738, 18.123], [1.417, 8.699, 15.787], [3.625, 4.504, 22.132], [10.176, 2.749, 21.776], [1.139, 6.25, 20.376], [3.542, 8.044, 14.289], [8.879, 8.004, 22.149], [7.51, 4.504, 20.675], [0.821, 4.5, 22.194], [9.938, 3.061, 17.537], [3.672, 2.751, 20.175], [5.216, 2.698, 16.225], [3.625, 8.005, 22.127], [9.667, 9.986, 17.558], [5.178, 9.491, 18.455], [1.953, 4.426, 18.554], [10.174, 6.249, 21.775], [3.2, 10.619, 14.512], [8.878, 4.502, 22.149], [8.928, 9.761, 20.193], [8.561, 4.676, 16.797], [0.826, 1.0, 22.196], [10.157, 5.803, 16.961], [7.514, 1.004, 20.678], [1.669, 8.034, 18.454], [6.398, 2.754, 20.385], [7.509, 8.004, 20.676], [3.231, 9.866, 17.215], [6.896, 10.478, 11.608], [2.668, 4.022, 12.053], [2.17, 10.163, 10.128], [7.805, 2.531, 12.2], [6.803, 2.71, 14.62], [4.056, 4.493, 16.116], [1.786, 9.241, 13.871], [7.408, 6.325, 16.589], [6.548, 6.165, 14.536], [8.042, 4.577, 14.833], [2.506, 6.027, 16.464]]}, "notes_on_the_results": {"known_limit": "Where our DFT code holds a lanthanide's 4f shell in the core, it uses pslibrary's PAW files with an added f projector. That projector was set by agreement with VASP, so a repeat in VASP isn't wholly independent. "}, "run_times": ["melt and quench of 2 cells with the learned potential PET-MAD, 64 runs (155 atoms): 1,913 to 5,503 s each on 4 vCPUs (AMD EPYC, Intel Xeon).", "r²SCAN relaxation in our DFT code, 128 runs (155 atoms): 96 to 713 s each on 16 vCPUs (AMD EPYC, Intel Xeon).", "HSE06 single point in our DFT code, 4 runs (155 atoms): 552 to 812 s each on 16 vCPUs (AMD EPYC)."]}